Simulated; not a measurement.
{"formula": "LuTl3", "space_group": "Pm-3m", "property": "plasma frequency and Fermi velocity", "method": {"name": "r²SCAN", "program": "The DFT code and BoltzTraP2 26.3.1", "known_error": "In our tests on 28 metals, its plasma frequencies missed the measured ones by 13% in the median and were mostly too high, most of all in the magnets Fe and FeSn, at 1.7 and 2.6 times the measured."}, "notes": ["BoltzTraP2 interpolated the bands from 1240 irreducible k-points. The sums over the Fermi surface are at 300 K, without spin–orbit coupling. The plasma frequency is Drude's, unscreened. All electrons are taken to have one mean free path λ, which isn't calculated. Correlations that make electrons heavier are left out."], "structure": {"cell": {"a": 4.692}, "sites": [["Lu", "1a", 0, 0, 0], ["Tl", "3c", 0, 0.5, 0.5]], "relaxed_in": "r²SCAN", "starting_structure": "a measured one from the Crystallography Open Database"}, "values": {"plasma_frequency_eV": 7.02, "rms_fermi_velocity_1e5_m_per_s": 10.1, "resistivity_times_mean_free_path_1e-16_ohm_m2": 10.8}, "ground_state": {"method": "r²SCAN", "program": "dft", "energy_above_hull_meV_per_atom": 11, "magnetic_order": "none"}, "notes_on_the_results": {"notes": ["On their own k-mesh, these sums have 0.48 states per eV and atom at the Fermi level."]}, "run_times": {"this_property": ["r²SCAN single point with band energies, 8 runs (4 atoms, 500 k-points): from 7 s (bands at 40 k-points) to 24 s (bands at 320 k-points) on 4 vCPUs, summing to 2.0 min.", "r²SCAN single point with band energies (4 atoms, 500 k-points, bands at 1,240 k-points): 11 s on 16 vCPUs (AMD EPYC).", "BoltzTraP2, band interpolation and Boltzmann transport, 5 runs (4 atoms, 3 bands): from 9 s (40 irreducible k-points) to 28 s (1,240 irreducible k-points) on 4 vCPUs (AMD EPYC), summing to 67 s.", "Together these used 15 vCPU-minutes."]}}